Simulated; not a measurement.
{"formula": "Ca2Au3Zn2", "space_group": "C2/m", "property": "plasma frequency and Fermi velocity", "method": {"name": "r²SCAN", "program": "The DFT code and BoltzTraP2 26.3.1", "known_error": "In our tests on 28 metals, its plasma frequencies missed the measured ones by 13% in the median and were mostly too high, most of all in the magnets Fe and FeSn, at 1.7 and 2.6 times the measured."}, "notes": ["BoltzTraP2 interpolated the bands from 3172 irreducible k-points. The sums over the Fermi surface are at 300 K, without spin–orbit coupling. The plasma frequency is Drude's, unscreened. All electrons are taken to have one mean free path λ, which isn't calculated. Correlations that make electrons heavier are left out."], "structure": {"cell": {"a": 10.032, "b": 4.537, "c": 6.579, "beta": 106.3}, "sites": [["Ca", "4i", 0.3594, 0, 0.2147], ["Au", "2a", 0, 0, 0], ["Au", "4i", 0.3345, 0, 0.7372], ["Zn", "4i", 0.1028, 0, 0.4199]], "relaxed_in": "r²SCAN", "starting_structure": "a calculated one from the Alexandria database"}, "values": {"plasma_frequency_eV": 5.36, "rms_fermi_velocity_1e5_m_per_s": 6.78, "resistivity_times_mean_free_path_1e-16_ohm_m2": 12.9, "lowest_plasma_frequency_eV": 4.53, "highest_plasma_frequency_eV": 5.75, "resistivity_times_mean_free_path_along_best_axis_1e-16_ohm_m2": 11.4, "resistivity_times_mean_free_path_along_worst_axis_1e-16_ohm_m2": 16.8}, "ground_state": {"method": "r²SCAN", "program": "dft", "energy_above_hull_meV_per_atom": 37, "magnetic_order": "none"}, "notes_on_the_results": {"notes": ["The plasma frequency is 5.75 eV at 25° from [101], 5.72 along b and 4.53 along [10−1], with a root mean square of 5.36. On their own k-mesh, these sums have 0.49 states per eV and atom at the Fermi level.", "The resistivity times λ is 11.4 × 10⁻¹⁶ Ω m² along b, 11.6 at 22° from [101] and 16.8 at 2° from [10−1], with a harmonic mean of 12.9."]}, "run_times": {"this_property": ["r²SCAN single point with band energies, 8 runs (7 atoms, 288 k-points): from 10 s (bands at 138 k-points) to 22 s (bands at 1,586 k-points) on 16 vCPUs (AMD EPYC), summing to 2.1 min.", "BoltzTraP2, band interpolation and Boltzmann transport, 3 runs (7 atoms, 5 bands): from 7 s (138 irreducible k-points) to 12 s (1,020 irreducible k-points) on 4 vCPUs (AMD EPYC), summing to 28 s.", "BoltzTraP2, band interpolation and Boltzmann transport (7 atoms, 5 bands, 3,172 irreducible k-points): 31 s on 32 vCPUs (AMD EPYC).", "Together these used 51 vCPU-minutes."]}}